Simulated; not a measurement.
{"formula": "C17H17NO2S", "space_group": "P-1", "property": "relaxed structure and formation energy", "method": {"name": "r²SCAN+rVV10", "program": "dft", "known_error": "On molecular and organic crystals with hydrogen in our tests, none with a Hubbard U, it put 14 formation energies 0.1 eV per atom below their measured enthalpies, and made volumes 5% too small, on average. Its competing phases and elements may have used any of our builds. Put on one zero, their energies agreed within 0.13 meV per atom in nine of ten, but about one magnetic run in fifty ended in another state."}, "notes": ["DFT took every step of the relaxation. No distortion of lower symmetry was looked for, except any that an order of spins or orbitals brings, so the crystal may be unstable against one.", "The hull is built from a list of measured and predicted phases of these elements, in the same method. Most of those were relaxed by a learned potential and then loosely by DFT, which in a few left the potential's cell as it was.", "The formation energy leaves out zero-point energy, which matters with so much hydrogen.", "The cohesive energy is relative to free atoms, and not to free molecules.", "An organic compound can lie far above the hull and still keep, since its bonds change only over high barriers.", "The groups are judged by their atoms' distances, and leave out bonds to metals.", "A label such as C1 counts that element's sites, in the structure's order.", "The formation energy is relative to graphite, H₂ molecules, O₂ molecules, N₂ molecules and orthorhombic S₈.", "Our list of phases has no other structure of this formula, so none was compared.", "In a crystal of molecules, the gap in r²SCAN+rVV10 was typically 35 to 45% narrower than by G₀W₀ in our tests."], "structure": {"cell": {"a": 5.709, "b": 9.707, "c": 13.102, "alpha": 71.62, "beta": 89.63, "gamma": 89.58}, "sites": [["C", "2i", -0.0029, 0.3812, 0.4283], ["C", "2i", 0.0245, 0.4173, 0.3178], ["C", "2i", 0.1145, 0.5806, 0.8646], ["C", "2i", 0.083, 0.8459, 0.1231], ["C", "2i", 0.151, 0.6121, 0.7461], ["C", "2i", 0.1766, 0.7921, 0.2255], ["C", "2i", 0.1968, 0.049, 0.3367], ["C", "2i", 0.2096, 0.6831, 0.5216], ["C", "2i", 0.2202, 0.8357, 0.0377], ["C", "2i", 0.2486, 0.7147, 0.4062], ["C", "2i", 0.3574, 0.6754, 0.6959], ["C", "2i", 0.3878, 0.7102, 0.5855], ["C", "2i", 0.3991, 0.7255, 0.243], ["C", "2i", 0.4118, 0.2257, 0.0444], ["C", "2i", 0.4386, 0.6781, 0.3566], ["C", "2i", 0.4447, 0.773, 0.0523], ["C", "2i", 0.4681, 0.2854, 0.8439], ["H", "2i", 0.0904, 0.107, 0.8901], ["H", "2i", 0.0091, 0.5081, 0.1032], ["H", "2i", 0.136, 0.4042, 0.4762], ["H", "2i", 0.2792, 0.5526, 0.9083], ["H", "2i", 0.1295, 0.1545, 0.3366], ["H", "2i", 0.0446, 0.6765, 0.8817], ["H", "2i", 0.1849, 0.4691, 0.2805], ["H", "2i", 0.1526, 0.8775, 0.9566], ["H", "2i", 0.3002, 0.0571, 0.2648], ["H", "2i", 0.271, 0.1458, 0.0577], ["H", "2i", 0.2973, 0.9991, 0.4095], ["H", "2i", 0.3295, 0.3308, 0.0351], ["H", "2i", 0.297, 0.3367, 0.8301], ["H", "2i", 0.4964, 0.6982, 0.7443], ["H", "2i", 0.4123, 0.3838, 0.6025], ["H", "2i", 0.4797, 0.8045, 0.8837], ["H", "2i", 0.4518, 0.2392, 0.4526], ["O", "2i", 0.1656, 0.0956, 0.5609], ["O", "2i", 0.1823, -0.0024, 0.7593], ["N", "2i", 0.0778, 0.7851, 0.3269], ["S", "2i", 0.0491, 0.0598, 0.663]], "relaxed_in": "r²SCAN+rVV10", "before_relaxation": {"source": "a measured one from the Crystallography Open Database", "space_group": "P-1", "cell": {"a": 5.805, "b": 10.234, "c": 13.495, "alpha": 69.52, "beta": 88.47, "gamma": 89.34}, "sites": [["C", "2i", 0.0038, 0.3822, 0.427], ["C", "2i", 0.0384, 0.4171, 0.3189], ["C", "2i", 0.0787, 0.5815, 0.8594], ["C", "2i", 0.1002, 0.8515, 0.13], ["C", "2i", 0.123, 0.614, 0.743], ["C", "2i", 0.1866, 0.7971, 0.2316], ["C", "2i", 0.1879, 0.0458, 0.3384], ["C", "2i", 0.1984, 0.6854, 0.5238], ["C", "2i", 0.238, 0.8391, 0.0487], ["C", "2i", 0.245, 0.7184, 0.4102], ["C", "2i", 0.3247, 0.6813, 0.6934], ["C", "2i", 0.3636, 0.7154, 0.5859], ["C", "2i", 0.3989, 0.7289, 0.2511], ["C", "2i", 0.4036, 0.2331, 0.0287], ["C", "2i", 0.4303, 0.6803, 0.3636], ["C", "2i", 0.4534, 0.7738, 0.0649], ["C", "2i", 0.4676, 0.2839, 0.833], ["H", "2i", 0.0474, 0.1056, 0.8824], ["H", "2i", 0.082, 0.4146, 0.1267], ["H", "2i", 0.1182, 0.4045, 0.4675], ["H", "2i", 0.1348, 0.4904, 0.897], ["H", "2i", 0.1418, 0.111, 0.3708], ["H", "2i", 0.1564, 0.6474, 0.8814], ["H", "2i", 0.1763, 0.4635, 0.2864], ["H", "2i", 0.1832, 0.8773, 0.9786], ["H", "2i", 0.2396, 0.0944, 0.2678], ["H", "2i", 0.3075, 0.1531, 0.054], ["H", "2i", 0.3095, 0.9894, 0.377], ["H", "2i", 0.3109, 0.3148, 0.0084], ["H", "2i", 0.3241, 0.3316, 0.8199], ["H", "2i", 0.4383, 0.7034, 0.7344], ["H", "2i", 0.4401, 0.3704, 0.6008], ["H", "2i", 0.4964, 0.7661, 0.9169], ["H", "2i", 0.4966, 0.2402, 0.4458], ["O", "2i", 0.1656, 0.1005, 0.5631], ["O", "2i", 0.17, 0.0019, 0.7567], ["N", "2i", 0.084, 0.7911, 0.3307], ["S", "2i", 0.045, 0.0629, 0.6622]]}}, "values": {"formation_energy_eV_per_atom": -0.122, "energy_above_hull_meV_per_atom": 178, "cohesive_energy_eV_per_atom": 4.97, "band_gap_eV": 3.13, "gap_is_direct": false, "least_direct_gap_eV": 3.15, "density_g_per_cm3": 1.44, "volume_Å3_per_atom": 9.07, "magnetic_order": "none", "covalent_groups_of_non_metals_per_formula_unit": {"C17H17NO2S": 1}, "dimensions_of_bonding": 0, "is_polar": false, "nearest_neighbours_Å": {"C–H": 1.08, "C–C": 1.36, "C–N": 1.42, "O–S": 1.43}, "neighbours": {"C1, C2, C4, C9, C11, C12, C15 and C17": "1 H at 1.08 to 1.09 Å and 2 C at 1.36 to 1.43 Å (C–C–C 109 to 122°)", "C3 and C14": "3 H at 1.09 to 1.10 Å and 1 C at 1.50 Å", "C5, C8, C13 and C16": "3 C at 1.39 to 1.50 Å", "C6 and C10": "2 C at 1.36 to 1.46 Å and 1 N at 1.42 to 1.43 Å", "C7": "3 H at 1.09 Å and 1 S at 1.76 Å", "H1, H2, H3, H4, H5, H6, H7, H8, H9, H10, H11, H12, H13, H14, H15, H16 and H17": "1 C at 1.08 to 1.10 Å", "O1 and O2": "1 S at 1.43 to 1.44 Å", "N": "2 C at 1.42 and 1.43 Å (106° apart) and 1 S at 1.71 Å", "S": "2 O at 1.43 and 1.44 Å (119° apart), 1 N at 1.71 Å and 1 C at 1.76 Å"}, "lowest_mixture_of_other_formulas": [{"formula": "C", "share_of_atoms": 0.388}, {"formula": "CH4", "space_group": "I-43m", "share_of_atoms": 0.296, "formation_energy_eV_per_atom": -0.258, "structure_is_from": "the Materials Project"}, {"formula": "H2O", "space_group": "R-3", "share_of_atoms": 0.158, "formation_energy_eV_per_atom": -1.067, "structure_is_from": "the Materials Project"}, {"formula": "(NH4)2S", "space_group": "Fm-3m", "share_of_atoms": 0.109, "formation_energy_eV_per_atom": -0.377, "structure_is_from": "OQMD"}, {"formula": "(NH4)2S5", "space_group": "P2_1/c", "share_of_atoms": 0.049, "formation_energy_eV_per_atom": -0.3, "structure_is_from": "the Materials Project"}], "energy_above_that_mixture_meV_per_atom": 178}, "measured": ["The calculation began from the structure of COD 7151830 (Rao et al., Organic & biomolecular chemistry, 2011, doi:10.1039/c0ob01161d)."], "notes_on_the_results": {"notes": ["Its volume ends 8% smaller than in the measured structure from which it began. The calculation leaves out thermal and zero-point expansion.", "The strongest bonds, judged by their lengths, form separate C₁₇H₁₇O₂NS groups, and the shortest contact between those is H–H at 2.15 Å. Between atoms other than H it is C–O at 3.11 Å.", "No moments survive from a start with parallel spins.", "The band gap is indirect, from the zone-boundary point k = (0, 0, 0.5) to the zone-boundary point k = (0.5, 0, 0.5). The least direct gap lies at the zone-boundary point k = (0.5, 0.5, 0.5). Here k is in the reciprocal axes of the conventional cell."]}, "run_times": {"relaxation_and_ground_state": ["The learned potential PET-MAD, first guess at the structure, which DFT may not use (76 atoms): 57 s on 4 vCPUs (Intel Xeon).", "r²SCAN+rVV10 single point, 2 runs (76 atoms, spin-polarised): 31 s (16 k-points) and 51 s (18 k-points) on 16 vCPUs (Intel Xeon).", "r²SCAN+rVV10 relaxation, 6 runs (76 atoms): from 18 s (16 k-points, 2 steps) to 99 s (16 k-points, 11 steps) on 16 vCPUs (Intel Xeon), summing to 5.7 min.", "r²SCAN+rVV10 single point with band energies, 2 runs (76 atoms, 16 k-points): 48 s (bands at 51 k-points) and 73 s (bands at 96 k-points) on 16 vCPUs (Intel Xeon).", "Together these used 2.5 vCPU-hours."]}}